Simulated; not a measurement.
{"subject": "Diffusion of Fe as an interstitial, at charge +1, along the Σ3 (112)[1-10] symmetric tilt boundary of Si (diamond)", "series": ["Interstitials diffusing along the Σ3 (112)[1-10] symmetric tilt boundary of Si (diamond), in which the moving element or its charge changes", "Diffusion of Fe as an interstitial, at charge +1, along grain boundaries of Si (diamond), in which the boundary changes"], "method": "Plane-wave PAW r²SCAN, at a cutoff of 510 eV, with no spin–orbit coupling, zero-point energy, tunnelling or entropy. The periodic cell has 224 sites and one defect, 10.2 Å from its images. Its size is fixed, as are the atoms at its second boundary, 15.9 Å away. The perfect crystal's cell has 216 sites, and meshes that are about as dense. A learned potential proposed the defect's forms and the hops between them, some of several atoms at once, within about 4.5 Å of the boundary. An optimiser of ours then relaxed on r²SCAN's forces the forms that might be lowest, and the forms and saddles of the lowest routes, aiming at 0.03 eV/Å, on 3 k-points and with a Gaussian smearing of 0.01 eV. For some lesser hop it found only a path that stays under the route's top, and no saddle. Hops in which atoms pass from site to site in a ring round the cell were left out. Each relaxed hop was traced from end to end, in steps that move no atom by more than about 0.7 Å, so a short one may have no points but its ends and its top. No frequencies were calculated. Each energy is a single point on 3 k-points, with a search for lower electronic states, extrapolated from a smearing of 0.01 eV. In the hybrids that search is the program's lighter one. The other methods are such single points on r²SCAN's deciding structures, on 3 k-points, scaled to their own volume of Si: HSE06 (390 eV, lengths × 0.999), DD-PBE0 (390 eV, lengths × 1.0024) and PBEsol (390 eV, lengths × 0.9978). Lengths, charges and moments are r²SCAN's. DD-PBE0 is a dielectric-dependent hybrid, whose share of exact exchange, 0.085, is one over r²SCAN's electronic permittivity of the host. The cell's charge is fixed, on a uniform background, with no correction for its images. Levels are means over the k-points, counted from the perfect crystal's valence edge. One with little share near the defect is the host's. The cell's charge bends the bands, and so shifts them by tenths of an eV or more. A route is a chain of hops that carries Fe on without end, at least partly along the named direction, and its migration barrier is its highest point over that defect's lowest form. Each migration barrier counts from the lowest state in its own cell, so where the boundary binds the mover it can have a higher one than the crystal and still carry more.", "known_errors": "In random cases with a gap, a second search, twice as hard and on another potential, changed the easiest direction's value by 0.14 eV on average (10% of the mean value), and by over 0.1 eV in 2 of 12, and the other direction's by 0.05 eV on average (3% of the mean value), and by over 0.1 eV in 1 of 10. In tests, mostly of metals' grain boundaries, a new search in a cell of about twice the area changed the easiest direction's value by 0.15 eV on average (8% of the mean value), and by over 0.1 eV in 7 of 12, and the other direction's by 0.13 eV on average (6% of the mean value), and by over 0.1 eV in 3 of 11. One ordered boundary or interface at 0 K isn't a real one, which is more disordered and has many routes.", "lab_check": "Too few measurements could be compared to pass or fail our migration barriers in semiconductors. The mean error of r²SCAN was 1.39 eV for 5 activation energies of guests in polycrystalline Si, two of them of one guest (51% of their size, with 4 of ours too low). A dopant's measured one includes the cost of forming the defect that carries it, which a migration barrier doesn't. Counted instead from the dopant on its site, as we did only afterwards, As's two values are 30 and 33% too low.", "clean_boundary": {"method": "r²SCAN", "crystal": "diamond", "sigma": 3, "disorientation_deg": 60.0, "energy_J_m2": 0.426, "excess_volume_A": 0.39, "work_of_separation_J_m2": 2.94, "roomiest_hole_radius_A": 3.09, "roomiest_hole_radius_in_the_bulk_A": 2.36, "repeat_in_coincidence_cells": 2, "found_by": "A search of 14,208 trials on interatomic potentials, ranked by the learned PET-MAD, varied the grains' slide, the boundary's number of atoms and its repeat, at the crystal's composition. r²SCAN relaxed the lowest candidates, and this is the lowest of those that ended soundly, or the simplest that ties with it.", "potential's_drop_across_each_grain_of_this_cell_V": 0.13}, "gap_of_the_perfect_crystal_eV": {"r²SCAN": 0.77, "HSE06": 1.14, "DD-PBE0": 0.99, "PBEsol": 0.47}, "in_the_perfect_crystal": [{"defect": "Fe as an interstitial", "searched": {"PET-MAD": {"starts": 51, "forms": 3, "paths": 12}, "r²SCAN": {"forms": 4, "paths": 3}}, "forms": [{"form": "A", "Fe": {"neighbours_A": {"Si": [2.41, 2.41, 2.42, 2.44, 2.68, 2.68, 2.7, 2.79, 2.8, 2.8]}, "next_atom_beyond_those_A": 4.48, "Voronoi_volume_A3": 15.1, "Bader_charge_e": 0.4, "moment_muB": 2.46}, "levels": {"r²SCAN": {"highest_filled": {"eV": -0.13, "share_near_the_defect": 0.2}, "lowest_empty": {"eV": 0.42, "share_near_the_defect": 0.68}, "cell_moment_muB": 3.0}, "HSE06": {"highest_filled": {"eV": -0.15, "share_near_the_defect": 0.1}, "lowest_empty": {"eV": 1.16, "share_near_the_defect": 0.41}, "cell_moment_muB": 3.0}}, "over_the_lowest_form_eV": {"r²SCAN": 0.0}}, {"form": "B", "Fe": {"neighbours_A": {"Si": [2.35, 2.35, 2.35, 2.35, 2.35, 2.35]}, "next_atom_beyond_those_A": 3.54, "Voronoi_volume_A3": 15.8, "Bader_charge_e": 0.19, "moment_muB": 2.3}, "levels": {"r²SCAN": {"highest_filled": {"eV": -0.13, "share_near_the_defect": 0.08}, "lowest_empty": {"eV": 0.6, "share_near_the_defect": 0.61}, "cell_moment_muB": 3.0}}, "over_the_lowest_form_eV": {"r²SCAN": 0.38}}], "main_hops": [{"hop": 1, "between_forms": ["B", "B"], "atoms_that_move_A": [["Fe", 1.92]], "Fe_at_the_top": {"neighbours_A": {"Si": [2.27, 2.36, 2.38, 2.39, 2.42, 2.49]}, "next_atom_beyond_those_A": 3.08, "Voronoi_volume_A3": 15.7, "Bader_charge_e": 0.25, "moment_muB": 2.38}, "levels": {"r²SCAN": {"highest_filled": {"eV": -0.11, "share_near_the_defect": 0.27}, "lowest_empty": {"eV": 0.54, "share_near_the_defect": 0.64}, "cell_moment_muB": 3.0}, "HSE06": {"highest_filled": {"eV": -0.13, "share_near_the_defect": 0.15}, "lowest_empty": {"eV": 1.18, "share_near_the_defect": 0.36}, "cell_moment_muB": 3.0}}, "top_over_its_two_ends_eV": {"r²SCAN": [0.23, 0.23]}, "top_over_the_lowest_form_eV": {"r²SCAN": 0.61}}], "lowest_route_in_any_direction": {"hops_in_a_repeat": 2, "repeat_A": 3.85, "highest_hop": 1, "migration_barrier_eV": {"r²SCAN": 0.61, "HSE06": 0.64, "DD-PBE0": 0.6, "PBEsol": 0.67}}}], "at_the_boundary": [{"defect": "Fe as an interstitial", "searched": {"PET-MAD": {"starts": 242, "forms": 59, "paths": 237}, "r²SCAN": {"forms": 55, "paths": 14, "further_tops_looked_at": 27}}, "forms": [{"form": "A", "Fe": {"height_A": 4.51, "neighbours_A": {"Si": [2.37, 2.41, 2.43, 2.46, 2.47, 2.71, 2.77, 2.81, 2.81, 2.82]}, "next_atom_beyond_those_A": 4.06, "Voronoi_volume_A3": 14.9, "moment_muB": 2.44}, "levels": {"r²SCAN": {"highest_filled": {"eV": -0.3, "share_near_the_defect": 0.02}, "lowest_empty": {"eV": 0.51, "share_near_the_defect": 0.7}, "cell_moment_muB": 3.0}, "HSE06": {"highest_filled": {"eV": -0.29, "share_near_the_defect": 0.01}, "lowest_empty": {"eV": 1.25, "share_near_the_defect": 0.44}, "cell_moment_muB": 3.0}}, "over_the_lowest_form_eV": {"r²SCAN": 0.0}}, {"form": "B", "Fe": {"height_A": 0.95, "neighbours_A": {"Si": [2.22, 2.22, 2.42, 2.47, 2.48, 2.61, 2.62, 2.72]}, "next_atom_beyond_those_A": 4.16, "Voronoi_volume_A3": 15.3, "moment_muB": 2.29}, "levels": {"r²SCAN": {"highest_filled": {"eV": -0.32, "share_near_the_defect": 0.05}, "lowest_empty": {"eV": 0.41, "share_near_the_defect": 0.68}, "cell_moment_muB": 3.0}, "HSE06": {"highest_filled": {"eV": -0.33, "share_near_the_defect": 0.02}, "lowest_empty": {"eV": 1.14, "share_near_the_defect": 0.51}, "cell_moment_muB": 3.0}}, "over_the_lowest_form_eV": {"r²SCAN": 0.04}}, {"form": "C", "Fe": {"height_A": 0.2, "neighbours_A": {"Si": [2.31, 2.35, 2.46, 2.46, 2.48, 2.52]}, "next_atom_beyond_those_A": 3.75, "Voronoi_volume_A3": 22.0, "moment_muB": 2.53}, "levels": {"r²SCAN": {"highest_filled": {"eV": -0.35, "share_near_the_defect": 0.03}, "lowest_empty": {"eV": 0.33, "share_near_the_defect": 0.77}, "cell_moment_muB": 3.0}}, "over_the_lowest_form_eV": {"r²SCAN": 0.05}}, {"form": "D", "Fe": {"height_A": 1.93, "neighbours_A": {"Si": [2.23, 2.23, 2.49, 2.53, 2.54, 2.55, 2.55, 2.6]}, "next_atom_beyond_those_A": 4.01, "Voronoi_volume_A3": 15.3, "moment_muB": 2.31}, "levels": {"r²SCAN": {"highest_filled": {"eV": -0.32, "share_near_the_defect": 0.01}, "lowest_empty": {"eV": 0.38, "share_near_the_defect": 0.69}, "cell_moment_muB": 3.0}}, "over_the_lowest_form_eV": {"r²SCAN": 0.16}}, {"form": "E", "Fe": {"height_A": 3.89, "neighbours_A": {"Si": [2.39, 2.42, 2.43, 2.45, 2.66, 2.67, 2.7, 2.77, 2.79, 2.92]}, "next_atom_beyond_those_A": 4.44, "Voronoi_volume_A3": 15.2, "moment_muB": 2.49}, "levels": {"r²SCAN": {"highest_filled": {"eV": -0.29, "share_near_the_defect": 0.12}, "lowest_empty": {"eV": 0.41, "share_near_the_defect": 0.71}, "cell_moment_muB": 3.0}}, "over_the_lowest_form_eV": {"r²SCAN": 0.16}}, {"form": "F", "Fe": {"height_A": 3.88, "neighbours_A": {"Si": [2.39, 2.42, 2.43, 2.45, 2.67, 2.67, 2.71, 2.77, 2.77, 2.92]}, "next_atom_beyond_those_A": 4.43, "Voronoi_volume_A3": 15.2, "moment_muB": 2.49}, "levels": {"r²SCAN": {"highest_filled": {"eV": -0.28, "share_near_the_defect": 0.14}, "lowest_empty": {"eV": 0.41, "share_near_the_defect": 0.71}, "cell_moment_muB": 3.0}}, "over_the_lowest_form_eV": {"r²SCAN": 0.17}}, {"form": "G", "Fe": {"height_A": 3.86, "neighbours_A": {"Si": [2.38, 2.4, 2.44, 2.44, 2.62, 2.65, 2.75, 2.82, 2.82, 2.85]}, "next_atom_beyond_those_A": 4.2, "Voronoi_volume_A3": 15.2, "moment_muB": 2.48}, "levels": {"r²SCAN": {"highest_filled": {"eV": -0.28, "share_near_the_defect": 0.2}, "lowest_empty": {"eV": 0.42, "share_near_the_defect": 0.7}, "cell_moment_muB": 3.0}}, "over_the_lowest_form_eV": {"r²SCAN": 0.19}}, {"form": "H", "Fe": {"height_A": 2.77, "neighbours_A": {"Si": [2.37, 2.38, 2.5, 2.54, 2.67, 2.78]}, "next_atom_beyond_those_A": 3.01, "Voronoi_volume_A3": 20.1, "moment_muB": 2.65}, "levels": {"r²SCAN": {"highest_filled": {"eV": -0.3, "share_near_the_defect": 0.01}, "lowest_empty": {"eV": 0.66, "share_near_the_defect": 0.65}, "cell_moment_muB": 3.0}}, "over_the_lowest_form_eV": {"r²SCAN": 0.29}}, {"form": "I", "Fe": {"height_A": 2.25, "neighbours_A": {"Si": [2.37, 2.41, 2.44, 2.56, 2.63, 2.66]}, "next_atom_beyond_those_A": 3.14, "Voronoi_volume_A3": 19.2, "moment_muB": 2.67}, "levels": {"r²SCAN": {"highest_filled": {"eV": -0.31, "share_near_the_defect": 0.03}, "lowest_empty": {"eV": 0.7, "share_near_the_defect": 0.63}, "cell_moment_muB": 3.0}}, "over_the_lowest_form_eV": {"r²SCAN": 0.47}}, {"form": "J", "Fe": {"height_A": 2.68, "neighbours_A": {"Si": [2.33, 2.34, 2.35, 2.37, 2.37, 2.4]}, "next_atom_beyond_those_A": 3.38, "Voronoi_volume_A3": 16.3, "moment_muB": 2.37}, "levels": {"r²SCAN": {"highest_filled": {"eV": -0.31, "share_near_the_defect": 0.02}, "lowest_empty": {"eV": 0.45, "share_near_the_defect": 0.72}, "cell_moment_muB": 3.0}}, "over_the_lowest_form_eV": {"r²SCAN": 0.48}}, {"form": "K", "Fe": {"height_A": 2.67, "neighbours_A": {"Si": [2.33, 2.34, 2.34, 2.36, 2.38, 2.4]}, "next_atom_beyond_those_A": 3.37, "Voronoi_volume_A3": 16.3, "moment_muB": 2.37}, "levels": {"r²SCAN": {"highest_filled": {"eV": -0.31, "share_near_the_defect": 0.02}, "lowest_empty": {"eV": 0.45, "share_near_the_defect": 0.71}, "cell_moment_muB": 3.0}}, "over_the_lowest_form_eV": {"r²SCAN": 0.49}}, {"form": "L", "Fe": {"height_A": 2.37, "neighbours_A": {"Si": [2.52, 2.53, 2.64, 2.7, 2.76, 2.91]}, "next_atom_beyond_those_A": 3.18, "Voronoi_volume_A3": 21.1, "moment_muB": 2.84}, "levels": {"r²SCAN": {"highest_filled": {"eV": -0.31, "share_near_the_defect": 0.03}, "lowest_empty": {"eV": 0.59, "share_near_the_defect": 0.37}, "cell_moment_muB": 3.0}}, "over_the_lowest_form_eV": {"r²SCAN": 0.74}}], "main_hops": [{"hop": 1, "between_forms": ["F", "K"], "atoms_that_move_A": [["Fe", 1.29]], "Fe_at_the_top": {"height_A": 3.09, "neighbours_A": {"Si": [2.3, 2.33, 2.38, 2.43, 2.46, 2.47]}, "next_atom_beyond_those_A": 3.17, "Voronoi_volume_A3": 16.1, "moment_muB": 2.44}, "levels": {"r²SCAN": {"highest_filled": {"eV": -0.29, "share_near_the_defect": 0.17}, "lowest_empty": {"eV": 0.49, "share_near_the_defect": 0.68}, "cell_moment_muB": 3.0}}, "top_over_its_two_ends_eV": {"r²SCAN": [0.51, 0.19]}, "top_over_the_lowest_form_eV": {"r²SCAN": 0.68}}, {"hop": 2, "between_forms": ["B", "K"], "atoms_that_move_A": [["Fe", 2.6]], "Fe_at_the_top": {"height_A": 1.13, "neighbours_A": {"Si": [2.3, 2.35, 2.36, 2.41, 2.5, 2.55]}, "next_atom_beyond_those_A": 3.32, "Voronoi_volume_A3": 16.2, "moment_muB": 2.5}, "levels": {"r²SCAN": {"highest_filled": {"eV": -0.32, "share_near_the_defect": 0.07}, "lowest_empty": {"eV": 0.58, "share_near_the_defect": 0.69}, "cell_moment_muB": 3.0}}, "top_over_its_two_ends_eV": {"r²SCAN": [0.64, 0.2]}, "top_over_the_lowest_form_eV": {"r²SCAN": 0.68}}, {"hop": 3, "between_forms": ["B", "J"], "atoms_that_move_A": [["Fe", 2.62]], "Fe_at_the_top": {"height_A": 1.13, "neighbours_A": {"Si": [2.3, 2.35, 2.36, 2.41, 2.5, 2.54]}, "next_atom_beyond_those_A": 3.31, "Voronoi_volume_A3": 16.1, "moment_muB": 2.5}, "levels": {"r²SCAN": {"highest_filled": {"eV": -0.33, "share_near_the_defect": 0.04}, "lowest_empty": {"eV": 0.58, "share_near_the_defect": 0.69}, "cell_moment_muB": 3.0}, "HSE06": {"highest_filled": {"eV": -0.32, "share_near_the_defect": 0.02}, "lowest_empty": {"eV": 1.24, "share_near_the_defect": 0.44}, "cell_moment_muB": 3.0}}, "top_over_its_two_ends_eV": {"r²SCAN": [0.65, 0.2]}, "top_over_the_lowest_form_eV": {"r²SCAN": 0.69}}, {"hop": 4, "between_forms": ["E", "G"], "atoms_that_move_A": [["Fe", 2.34]], "Fe_at_the_top": {"height_A": 3.91, "neighbours_A": {"Si": [2.28, 2.35, 2.4, 2.4, 2.43, 2.46]}, "next_atom_beyond_those_A": 3.08, "Voronoi_volume_A3": 15.6, "moment_muB": 2.39}, "levels": {"r²SCAN": {"highest_filled": {"eV": -0.24, "share_near_the_defect": 0.32}, "lowest_empty": {"eV": 0.45, "share_near_the_defect": 0.71}, "cell_moment_muB": 3.0}, "HSE06": {"highest_filled": {"eV": -0.27, "share_near_the_defect": 0.15}, "lowest_empty": {"eV": 1.17, "share_near_the_defect": 0.52}, "cell_moment_muB": 3.0}}, "top_over_its_two_ends_eV": {"r²SCAN": [0.58, 0.54]}, "top_over_the_lowest_form_eV": {"r²SCAN": 0.74}}, {"hop": 5, "between_forms": ["D", "J"], "atoms_that_move_A": [["Fe", 2.76]], "Fe_at_the_top": {"height_A": 1.51, "neighbours_A": {"Si": [2.33, 2.35, 2.36, 2.43, 2.44, 2.46]}, "next_atom_beyond_those_A": 3.4, "Voronoi_volume_A3": 16.3, "moment_muB": 2.48}, "levels": {"r²SCAN": {"highest_filled": {"eV": -0.31, "share_near_the_defect": 0.14}, "lowest_empty": {"eV": 0.47, "share_near_the_defect": 0.71}, "cell_moment_muB": 3.0}}, "top_over_its_two_ends_eV": {"r²SCAN": [0.61, 0.28]}, "top_over_the_lowest_form_eV": {"r²SCAN": 0.76}}, {"hop": 6, "between_forms": ["I", "L"], "atoms_that_move_A": [["Fe", 1.07]], "Fe_at_the_top": {"height_A": 2.39, "neighbours_A": {"Si": [2.35, 2.51, 2.7, 2.75, 2.79, 2.95, 2.96]}, "next_atom_beyond_those_A": 3.15, "Voronoi_volume_A3": 20.6, "moment_muB": 2.78}, "levels": {"r²SCAN": {"highest_filled": {"eV": -0.31, "share_near_the_defect": 0.08}, "lowest_empty": {"eV": 0.63, "share_near_the_defect": 0.4}, "cell_moment_muB": 3.0}}, "top_over_its_two_ends_eV": {"r²SCAN": [0.32, 0.04]}, "top_over_the_lowest_form_eV": {"r²SCAN": 0.78}}, {"hop": 7, "between_forms": ["H", "L"], "atoms_that_move_A": [["Fe", 1.54]], "Fe_at_the_top": {"height_A": 2.64, "neighbours_A": {"Si": [2.37, 2.46, 2.47, 2.76, 2.79]}, "next_atom_beyond_those_A": 3.22, "Voronoi_volume_A3": 21.2, "moment_muB": 2.79}, "levels": {"r²SCAN": {"highest_filled": {"eV": -0.31, "share_near_the_defect": 0.02}, "lowest_empty": {"eV": 0.64, "share_near_the_defect": 0.42}, "cell_moment_muB": 3.0}, "HSE06": {"highest_filled": {"eV": -0.3, "share_near_the_defect": 0.01}, "lowest_empty": {"eV": 1.03, "share_near_the_defect": 0.43}, "cell_moment_muB": 3.0}}, "top_over_its_two_ends_eV": {"r²SCAN": [0.56, 0.11]}, "top_over_the_lowest_form_eV": {"r²SCAN": 0.85}}], "lowest_route_along_[1-10]": {"hops_in_a_repeat": 10, "repeat_A": {"[1-10]": 7.7, "[11-1]": 0.0}, "highest_hop": 4, "migration_barrier_eV": {"r²SCAN": 0.74, "HSE06": 0.76, "DD-PBE0": 0.73, "PBEsol": 0.82}}, "lowest_route_along_[11-1]": {"hops_in_a_repeat": 8, "repeat_A": {"[1-10]": 3.85, "[11-1]": 9.43}, "highest_hop": 7, "migration_barrier_eV": {"r²SCAN": 0.85, "HSE06": 0.76, "DD-PBE0": 0.85, "PBEsol": 1.24}}}], "result": {"in the perfect crystal": {"migration_barrier_eV": {"r²SCAN": 0.61, "HSE06": 0.64, "DD-PBE0": 0.6, "PBEsol": 0.67}}, "along [1-10]": {"migration_barrier_eV": {"r²SCAN": 0.74, "HSE06": 0.76, "DD-PBE0": 0.73, "PBEsol": 0.82}}, "along [11-1]": {"migration_barrier_eV": {"r²SCAN": 0.85, "HSE06": 0.76, "DD-PBE0": 0.85, "PBEsol": 1.24}}, "easiest_direction_less_the_perfect_crystal_eV": {"r²SCAN": 0.13, "HSE06": 0.12, "DD-PBE0": 0.13, "PBEsol": 0.16}, "agreement": "The methods agree on the sign. In r²SCAN, HSE06, DD-PBE0 and PBEsol the migration barrier is higher along the boundary. They span 0.04 eV, or 25% of the largest. A charged cell gives no segregation energy, so this doesn't say whether the boundary carries more or less than the crystal. A barrier can be higher only because the defect is bound.", "log10_rates": {"about": "The common logarithm of (kT/h) exp(−E/kT), per second, with that migration barrier as E. The prefactor is assumed, and entropies and correlation are left out, so it may be off by a few powers of ten. It's for a defect that is already there.", "at_400_C": {"easiest direction": {"r²SCAN": 7.6, "HSE06": 7.5, "DD-PBE0": 7.7, "PBEsol": 7.0, "spread": 0.7}, "perfect crystal": {"r²SCAN": 8.6, "HSE06": 8.4, "DD-PBE0": 8.7, "PBEsol": 8.1, "spread": 0.6}}, "at_1000_C": {"easiest direction": {"r²SCAN": 10.5, "HSE06": 10.4, "DD-PBE0": 10.5, "PBEsol": 10.2, "spread": 0.3}, "perfect crystal": {"r²SCAN": 11.0, "HSE06": 10.9, "DD-PBE0": 11.0, "PBEsol": 10.8, "spread": 0.2}}}}, "structures": {"of": "Fe as an interstitial, at the boundary, relaxed in r²SCAN", "cell_A": [[11.549, 9.4297, 0.0], [-3.8497, 9.4297, 0.0], [0.0, 0.0, 31.8957]], "boundary_at_z_A": 15.95, "symbols": "Si Si Si Si Si Si Si Si Si Si Si Si Si Si Si Si Si Si Si Si Si Si Si Si Si Si Si Si Si Si Si Si Si Si Si Si Si Si Si Si Si Si Si Si Si Si Si Si Si Si Si Si Si Si Si Si Si Si Si Si Si Si Si Si Si Si Si Si Si Si Si Si Si Si Si Si Si Si Si Si Si Si Si Si Si Si Si Si Si Si Si Si Si Si Si Si Si Si Si Si Si Si Si Si Si Si Si Si Si Si Si Si Si Si Si Si Si Si Si Si Si Si Si Si Si Si Si Si Si Si Si Si Si Si Si Si Si Si Si Si Si Si Si Si Si Si Si Si Si Si Si Si Si Si Si Si Si Si Si Si Si Si Si Si Si Si Si Si Si Si Si Si Si Si Si Si Si Si Si Si Si Si Si Si Si Si Si Si Si Si Si Si Si Si Si Si Si Si Si Si Si Si Si Si Si Si Si Si Si Si Si Si Si Si Si Si Si Si Si Si Si Si Si Si Fe", "lowest_form_A": [[4.71, 0.81, 0.08], [1.07, 0.82, 0.08], [6.74, 2.03, 0.44], [2.89, 2.27, 0.5], [4.88, 6.32, 1.68], [8.6, 6.32, 1.68], [5.51, 8.61, 1.72], [7.97, 8.61, 1.73], [6.74, 3.99, 31.01], [2.89, 4.15, 31.02], [4.86, 5.39, 31.42], [8.62, 5.39, 31.42], [8.56, 10.24, 0.08], [4.92, 10.25, 0.08], [10.59, 11.46, 0.44], [6.74, 11.7, 0.5], [8.73, 15.75, 1.68], [12.44, 15.75, 1.68], [9.36, 18.04, 1.72], [11.82, 18.04, 1.73], [10.59, 13.42, 31.01], [6.74, 13.58, 31.02], [8.71, 14.82, 31.42], [12.47, 14.82, 31.42], [6.74, 2.99, 2.66], [2.89, 3.18, 2.69], [2.89, 5.58, 2.73], [6.74, 5.37, 2.78], [0.99, 2.33, 3.8], [4.79, 2.33, 3.81], [4.89, 9.41, 3.86], [8.58, 9.41, 3.88], [10.59, 8.64, 4.9], [2.89, 6.28, 4.98], [6.73, 6.22, 4.99], [6.72, 8.59, 5.08], [8.67, 3.12, 6.02], [4.83, 3.12, 6.02], [8.67, 5.47, 6.09], [4.8, 5.47, 6.1], [6.75, 2.34, 7.13], [2.88, 2.31, 7.06], [10.6, 9.41, 7.17], [6.72, 9.39, 7.28], [8.68, 8.61, 8.3], [8.67, 6.26, 8.31], [4.81, 6.24, 8.35], [4.79, 8.59, 8.39], [6.76, 3.14, 9.33], [2.87, 3.04, 9.26], [6.75, 5.5, 9.45], [2.87, 5.49, 9.48], [4.82, 2.3, 10.35], [0.95, 2.25, 10.4], [8.68, 9.4, 10.5], [4.82, 9.38, 10.64], [6.77, 6.3, 11.69], [2.86, 6.39, 11.77], [6.82, 8.66, 11.76], [10.51, 8.66, 11.79], [4.84, 3.18, 12.52], [8.67, 3.01, 12.6], [4.81, 5.54, 12.74], [8.66, 5.37, 12.74], [2.95, 2.42, 13.76], [6.69, 2.43, 13.75], [3.59, 0.13, 13.92], [6.05, 0.15, 13.94], [4.82, 5.43, 15.08], [8.67, 5.29, 15.08], [6.7, 4.04, 15.49], [2.94, 4.03, 15.49], [6.84, 8.62, 16.04], [10.48, 8.62, 16.04], [4.82, 7.4, 16.4], [8.66, 7.16, 16.45], [6.67, 3.11, 17.64], [2.96, 3.1, 17.64], [6.04, 0.81, 17.68], [3.59, 0.81, 17.69], [4.82, 6.44, 18.63], [8.66, 6.25, 18.65], [8.66, 3.85, 18.69], [4.82, 4.06, 18.73], [10.56, 7.1, 19.77], [6.77, 7.1, 19.78], [6.66, 0.02, 19.82], [2.97, 0.02, 19.84], [0.96, 0.8, 20.86], [8.66, 3.15, 20.94], [4.82, 3.21, 20.95], [4.83, 0.84, 21.04], [2.89, 6.31, 21.98], [6.74, 6.32, 22.0], [2.88, 3.96, 22.04], [6.75, 3.96, 22.06], [4.8, 7.09, 23.08], [8.68, 7.11, 23.09], [0.94, 0.02, 23.12], [4.84, 0.04, 23.24], [2.87, 0.82, 24.25], [2.88, 3.17, 24.26], [6.74, 3.18, 24.29], [6.76, 0.83, 24.35], [4.8, 6.3, 25.29], [8.68, 6.31, 25.29], [4.8, 3.94, 25.4], [8.67, 3.94, 25.41], [6.74, 7.12, 26.31], [10.59, 7.16, 26.36], [2.87, 0.03, 26.46], [6.75, 0.06, 26.61], [4.78, 3.13, 27.64], [8.7, 3.13, 27.65], [4.74, 0.77, 27.7], [1.03, 0.77, 27.73], [6.74, 6.23, 28.44], [2.89, 6.42, 28.55], [6.74, 3.92, 28.66], [2.89, 4.06, 28.68], [8.59, 7.0, 29.67], [4.89, 7.0, 29.67], [7.97, 9.28, 29.87], [5.51, 9.28, 29.88], [10.58, 12.42, 2.66], [6.74, 12.61, 2.69], [6.74, 15.01, 2.73], [10.59, 14.8, 2.77], [4.84, 11.76, 3.81], [8.64, 11.76, 3.82], [8.74, 18.84, 3.86], [12.43, 18.84, 3.88], [14.45, 18.07, 4.9], [6.74, 15.71, 4.98], [10.58, 15.65, 4.99], [10.57, 18.02, 5.07], [12.5, 12.56, 6.0], [8.65, 12.54, 6.04], [12.52, 14.91, 6.09], [8.65, 14.9, 6.1], [10.59, 11.77, 7.13], [6.72, 11.75, 7.14], [14.46, 18.84, 7.17], [10.56, 18.81, 7.28], [12.54, 18.04, 8.29], [12.51, 15.68, 8.32], [8.65, 15.68, 8.33], [8.64, 18.03, 8.4], [10.59, 12.56, 9.34], [6.73, 12.56, 9.33], [10.59, 14.92, 9.44], [6.73, 14.92, 9.46], [8.66, 11.74, 10.36], [4.82, 11.71, 10.41], [12.51, 18.83, 10.5], [8.65, 18.78, 10.68], [10.61, 15.72, 11.68], [6.7, 15.73, 11.7], [10.66, 18.08, 11.76], [14.38, 18.17, 11.77], [8.65, 12.63, 12.49], [12.5, 12.41, 12.62], [8.66, 14.95, 12.72], [12.51, 14.83, 12.76], [6.82, 11.86, 13.73], [10.48, 11.87, 13.73], [7.43, 9.57, 13.93], [9.89, 9.57, 13.94], [8.66, 14.87, 15.07], [12.51, 14.7, 15.09], [10.54, 13.46, 15.49], [6.79, 13.46, 15.48], [10.69, 18.05, 16.04], [14.34, 18.04, 16.04], [8.66, 16.83, 16.4], [12.51, 16.59, 16.45], [10.52, 12.54, 17.64], [6.81, 12.54, 17.64], [9.89, 10.24, 17.68], [7.43, 10.25, 17.69], [8.67, 15.87, 18.63], [12.51, 15.68, 18.65], [12.51, 13.28, 18.69], [8.67, 13.49, 18.73], [14.41, 16.52, 19.76], [10.62, 16.53, 19.78], [10.51, 9.45, 19.82], [6.82, 9.45, 19.84], [4.81, 10.22, 20.86], [12.51, 12.58, 20.94], [8.67, 12.64, 20.95], [8.68, 10.27, 21.04], [6.74, 15.74, 21.98], [10.59, 15.74, 22.0], [6.73, 13.39, 22.04], [10.6, 13.39, 22.06], [8.65, 16.52, 23.08], [12.52, 16.54, 23.09], [4.79, 9.45, 23.13], [8.68, 9.47, 23.24], [6.72, 10.25, 24.25], [6.73, 12.6, 24.26], [10.6, 12.61, 24.28], [10.61, 10.26, 24.35], [8.65, 15.73, 25.29], [12.53, 15.74, 25.29], [8.65, 13.36, 25.4], [12.52, 13.37, 25.41], [10.59, 16.55, 26.31], [14.44, 16.59, 26.36], [6.72, 9.46, 26.46], [10.6, 9.49, 26.61], [8.63, 12.56, 27.64], [12.54, 12.56, 27.64], [8.59, 10.2, 27.7], [4.88, 10.2, 27.73], [10.59, 15.66, 28.44], [6.74, 15.85, 28.55], [10.59, 13.34, 28.66], [6.74, 13.49, 28.68], [12.44, 16.43, 29.67], [8.74, 16.43, 29.67], [11.82, 18.71, 29.87], [9.36, 18.71, 29.87], [2.85, 3.99, 11.43]], "top_of_the_easiest_route_A": [[4.71, 0.81, 0.08], [1.07, 0.82, 0.08], [6.74, 2.03, 0.44], [2.89, 2.27, 0.5], [4.88, 6.32, 1.68], [8.6, 6.32, 1.68], [5.51, 8.61, 1.72], [7.97, 8.61, 1.73], [6.74, 3.99, 31.01], [2.89, 4.15, 31.02], [4.86, 5.39, 31.42], [8.62, 5.39, 31.42], [8.56, 10.24, 0.08], [4.92, 10.25, 0.08], [10.59, 11.46, 0.44], [6.74, 11.7, 0.5], [8.73, 15.75, 1.68], [12.44, 15.75, 1.68], [9.36, 18.04, 1.72], [11.82, 18.04, 1.73], [10.59, 13.42, 31.01], [6.74, 13.58, 31.02], [8.71, 14.82, 31.42], [12.47, 14.82, 31.42], [6.74, 2.99, 2.67], [2.89, 3.18, 2.69], [2.89, 5.58, 2.73], [6.74, 5.37, 2.77], [0.99, 2.33, 3.81], [4.79, 2.33, 3.82], [4.89, 9.41, 3.86], [8.58, 9.41, 3.88], [10.6, 8.63, 4.9], [2.89, 6.28, 4.97], [6.73, 6.22, 4.99], [6.72, 8.59, 5.08], [8.67, 3.12, 6.02], [4.81, 3.11, 6.04], [8.67, 5.47, 6.08], [4.8, 5.47, 6.1], [6.75, 2.34, 7.12], [2.88, 2.32, 7.13], [10.61, 9.41, 7.16], [6.72, 9.39, 7.28], [8.69, 8.6, 8.28], [8.67, 6.26, 8.3], [4.81, 6.24, 8.32], [4.79, 8.59, 8.38], [6.75, 3.13, 9.33], [2.87, 3.12, 9.33], [6.75, 5.49, 9.43], [2.88, 5.48, 9.44], [4.82, 2.31, 10.35], [0.96, 2.27, 10.4], [8.68, 9.4, 10.49], [4.8, 9.37, 10.65], [6.77, 6.3, 11.68], [2.85, 6.3, 11.68], [6.81, 8.66, 11.74], [10.52, 8.66, 11.76], [4.81, 3.19, 12.48], [8.66, 3.0, 12.58], [4.81, 5.51, 12.7], [8.66, 5.36, 12.71], [2.96, 2.43, 13.7], [6.66, 2.43, 13.71], [3.57, 0.14, 13.9], [6.03, 0.14, 13.91], [4.8, 5.44, 15.05], [8.69, 5.3, 15.05], [6.71, 4.07, 15.43], [2.93, 4.03, 15.46], [6.84, 8.62, 16.0], [10.48, 8.62, 16.02], [4.81, 7.4, 16.36], [8.66, 7.17, 16.42], [6.62, 3.05, 17.51], [2.94, 3.09, 17.61], [6.0, 0.77, 17.62], [3.56, 0.79, 17.67], [4.81, 6.46, 18.59], [8.66, 6.26, 18.62], [8.7, 3.87, 18.67], [4.78, 4.09, 18.68], [10.57, 7.1, 19.75], [6.76, 7.08, 19.76], [6.66, 0.05, 19.79], [2.95, -0.0, 19.82], [0.95, 0.79, 20.86], [8.79, 3.14, 20.98], [4.68, 3.17, 20.98], [4.8, 0.8, 21.03], [2.88, 6.35, 21.96], [6.75, 6.33, 21.98], [2.82, 4.0, 22.08], [6.77, 3.98, 22.1], [4.81, 7.09, 23.08], [8.68, 7.12, 23.09], [0.94, 0.03, 23.12], [4.83, 0.03, 23.24], [2.86, 0.83, 24.24], [2.87, 3.17, 24.28], [6.73, 3.16, 24.3], [6.76, 0.82, 24.35], [4.8, 6.3, 25.29], [8.68, 6.31, 25.29], [4.8, 3.94, 25.41], [8.67, 3.94, 25.41], [6.74, 7.12, 26.32], [10.59, 7.16, 26.36], [2.87, 0.03, 26.45], [6.75, 0.06, 26.61], [4.78, 3.13, 27.64], [8.69, 3.13, 27.65], [4.74, 0.77, 27.71], [1.03, 0.77, 27.73], [6.74, 6.23, 28.44], [2.89, 6.42, 28.55], [6.74, 3.92, 28.66], [2.89, 4.06, 28.68], [8.59, 7.0, 29.67], [4.89, 7.0, 29.67], [7.97, 9.28, 29.87], [5.51, 9.28, 29.88], [10.58, 12.42, 2.67], [6.74, 12.61, 2.69], [6.74, 15.01, 2.73], [10.59, 14.8, 2.77], [4.84, 11.76, 3.81], [8.64, 11.76, 3.82], [8.74, 18.84, 3.86], [12.43, 18.84, 3.88], [14.44, 18.06, 4.9], [6.74, 15.71, 4.97], [10.58, 15.65, 4.99], [10.57, 18.02, 5.08], [12.52, 12.55, 6.02], [8.66, 12.54, 6.04], [12.52, 14.9, 6.08], [8.65, 14.9, 6.1], [10.6, 11.77, 7.12], [6.73, 11.75, 7.13], [14.46, 18.84, 7.16], [10.57, 18.82, 7.28], [12.54, 18.04, 8.28], [12.52, 15.69, 8.3], [8.66, 15.67, 8.32], [8.64, 18.02, 8.38], [10.6, 12.55, 9.33], [6.72, 12.55, 9.33], [10.6, 14.92, 9.43], [6.73, 14.91, 9.44], [8.66, 11.74, 10.35], [4.81, 11.7, 10.4], [12.53, 18.82, 10.49], [8.65, 18.8, 10.64], [10.62, 15.72, 11.68], [6.71, 15.72, 11.68], [10.66, 18.09, 11.74], [14.37, 18.09, 11.76], [8.66, 12.62, 12.48], [12.51, 12.43, 12.58], [8.66, 14.94, 12.7], [12.51, 14.79, 12.72], [6.82, 11.86, 13.7], [10.51, 11.86, 13.7], [7.43, 9.57, 13.9], [9.89, 9.57, 13.91], [8.66, 14.86, 15.05], [12.5, 14.7, 15.06], [10.54, 13.45, 15.46], [6.79, 13.46, 15.46], [10.68, 18.03, 16.01], [14.32, 18.01, 15.99], [8.66, 16.82, 16.38], [12.5, 16.57, 16.42], [10.51, 12.54, 17.61], [6.81, 12.52, 17.6], [9.89, 10.24, 17.66], [7.44, 10.23, 17.66], [8.66, 15.86, 18.6], [12.51, 15.68, 18.63], [12.5, 13.28, 18.68], [8.65, 13.48, 18.72], [14.41, 16.54, 19.74], [10.61, 16.51, 19.76], [10.51, 9.46, 19.8], [6.84, 9.44, 19.82], [4.83, 10.2, 20.85], [12.5, 12.58, 20.92], [8.68, 12.64, 20.93], [8.68, 10.26, 21.03], [6.74, 15.78, 21.97], [10.59, 15.74, 21.99], [6.8, 13.44, 22.09], [10.6, 13.39, 22.06], [8.66, 16.53, 23.08], [12.51, 16.54, 23.09], [4.8, 9.45, 23.12], [8.68, 9.47, 23.23], [6.72, 10.25, 24.25], [6.74, 12.6, 24.28], [10.59, 12.61, 24.28], [10.61, 10.26, 24.35], [8.65, 15.73, 25.29], [12.52, 15.74, 25.29], [8.66, 13.37, 25.41], [12.51, 13.37, 25.42], [10.58, 16.55, 26.31], [14.44, 16.59, 26.36], [6.72, 9.46, 26.45], [10.6, 9.49, 26.61], [8.63, 12.56, 27.65], [12.54, 12.56, 27.65], [8.59, 10.2, 27.71], [4.88, 10.2, 27.73], [10.59, 15.66, 28.44], [6.74, 15.85, 28.55], [10.58, 13.34, 28.66], [6.74, 13.49, 28.68], [12.44, 16.42, 29.67], [8.74, 16.43, 29.67], [11.82, 18.71, 29.87], [9.36, 18.71, 29.88], [6.66, 3.13, 19.86]]}, "run_times": ["search for forms and paths on the learned potential PET-MAD (225 atoms): 4,121 s on 16 vCPUs (Intel Xeon Platinum 8375C).", "r²SCAN relaxations of forms, paths and saddles in the DFT code, 76 runs (225 atoms): 26 to 1,471 s each on one H100.", "search for forms and paths on the learned potential PET-MAD, 17 runs (217 to 225 atoms): 2 to 2,247 s each on 8 vCPUs (AMD EPYC 9755).", "r²SCAN single point, with a search for lower electronic states, in the DFT code, 23 runs (216 to 225 atoms): 17 to 54 s each on one H100.", "HSE06 stresses of the perfect crystal, for its lattice, in the DFT code (2 atoms): 7 s on 16 vCPUs (AMD EPYC).", "HSE06 single point, with a search for lower electronic states, in the DFT code, 9 runs (216 to 225 atoms): 33 to 123 s each on one H100.", "r²SCAN electronic permittivity of the perfect crystal (2 atoms): 3 s on 16 vCPUs (AMD EPYC).", "DD-PBE0 stresses of the perfect crystal, for its lattice, in the DFT code (2 atoms): 12 s on 16 vCPUs (AMD EPYC).", "DD-PBE0 single point, with a search for lower electronic states, in the DFT code, 8 runs (217 to 225 atoms): 36 to 83 s each on one H100.", "PBEsol stresses of the perfect crystal, for its lattice, in the DFT code (2 atoms): 3 s on 16 vCPUs (AMD EPYC).", "PBEsol single point, with a search for lower electronic states, in the DFT code, 8 runs (216 to 225 atoms): 12 to 23 s each on one H100.", "r²SCAN single point, with a search for lower electronic states, in the DFT code (224 atoms): 335 s on 16 vCPUs (Intel Xeon 6975P-C).", "PBEsol single point, with a search for lower electronic states, in the DFT code (224 atoms): 594 s on 16 vCPUs (AMD EPYC 9755).", "r²SCAN band edges of the perfect crystal (2 atoms): 3 s on 16 vCPUs (AMD EPYC).", "HSE06 band edges of the perfect crystal (2 atoms): 5 s on 16 vCPUs (AMD EPYC).", "DD-PBE0 band edges of the perfect crystal (2 atoms): 5 s on 16 vCPUs (AMD EPYC).", "PBEsol band edges of the perfect crystal (2 atoms): 4 s on 16 vCPUs (AMD EPYC).", "r²SCAN relaxations of forms, paths and saddles in the DFT code, 19 runs (217 atoms): 508 to 10,644 s each on 16 vCPUs (AMD EPYC 9755, Intel Xeon 6975P-C).", "DD-PBE0 single point, with a search for lower electronic states, in the DFT code (216 atoms): 41 s on one H200."]}